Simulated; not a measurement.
{"formula": "Y2Pt3ZnGa4", "space_group": "P-4m2", "property": "electric field gradients and quadrupole couplings", "method": {"name": "r²SCAN", "program": "dft", "known_error": "These runs use's own PAW data, which differ from the ground state's."}, "notes": ["The gradients are for atoms at rest. Vzz is the tensor's principal value of largest size. A coupling is the size of eQVzz/h, for the isotope's tabulated quadrupole moment Q (Stone, IAEA, INDC(NDS)-0833, 2021). A site's number counts its element's sites in the structure's order.", "Spin–orbit coupling is left out, which can move the gradients at and beside Pt. In our tests it moved some heavy elements' by next to nothing, and Bi's in Bi₂Se₃ by over half."], "caution": "Some of these results are doubtful; see the notes after them.", "structure": {"cell": {"a": 4.138, "c": 10.701}, "sites": [["Y", "2g", 0, 0.5, 0.2528], ["Pt", "1a", 0, 0, 0], ["Pt", "2g", 0, 0.5, 0.6361], ["Zn", "1b", 0.5, 0.5, 0], ["Ga", "1c", 0.5, 0.5, 0.5], ["Ga", "1d", 0, 0, 0.5], ["Ga", "2g", 0, 0.5, 0.8645]], "relaxed_in": "r²SCAN", "starting_structure": "a calculated one from the Alexandria database"}, "values": {"sites": {"Y": {"Vzz_1e21_V_per_m2": 5.35, "asymmetry": 0.07}, "Pt1": {"Vzz_1e21_V_per_m2": -8.33, "asymmetry": 0.0, "Vzz_axis": "along c"}, "Pt2": {"Vzz_1e21_V_per_m2": 1.69, "asymmetry": 0.67, "Vzz_axis": "at right angles to c"}, "Zn": {"Vzz_1e21_V_per_m2": null}, "Ga1": {"Vzz_1e21_V_per_m2": -2.33, "asymmetry": 0.0, "isotope": "69Ga", "quadrupole_coupling_size_MHz": 9.65, "highest_NQR_line_MHz": 4.83}, "Ga2": {"Vzz_1e21_V_per_m2": -2.15, "asymmetry": 0.0, "isotope": "69Ga", "quadrupole_coupling_size_MHz": 8.87, "highest_NQR_line_MHz": 4.44}, "Ga3": {"Vzz_1e21_V_per_m2": 3.75, "asymmetry": 0.33, "isotope": "69Ga", "quadrupole_coupling_size_MHz": 15.5, "highest_NQR_line_MHz": 7.9}}}, "ground_state": {"method": "r²SCAN", "program": "dft", "energy_above_hull_meV_per_atom": 24, "magnetic_order": "none"}, "notes_on_the_results": {"notes": ["In 10²¹ V/m², Vzz comes out as +0.09 (asymmetry 0.00) at Zn. That isn't given as a value, since it changes much with the k-points.", "At Pt1, a coarser mesh of k-points changes the gradient by 8%.", "At Pt2, a coarser mesh of k-points changes the gradient by 8%.", "By Löwdin's projections in the DFT code, Pt1's d orbitals hold 9.07 electrons, and dxy + dx²−y² − (dxz + dyz)/2 − dz² is +0.03, with z along the axis of Vzz; Pt2's d orbitals hold 9.01 electrons, and dxy + dx²−y² − (dxz + dyz)/2 − dz² is −0.01, with z along the axis of Vzz. These counts move charge from anions to cations, so they compare only between sites with like neighbours, and to about 0.03 electron. A positive imbalance makes Vzz more positive, but uneven p orbitals, which aren't counted, often outweigh it.", "The gradient at Pt1 and Pt2 is what is left of large parts that cancel.", "At Y, Ga1, Ga2 and Ga3, a coarser mesh of k-points may change the gradient by up to a quarter, or by 0.04 × 10²¹ V/m² where it is small.", "We haven't compared a gradient at Pt1 and Pt2 with measurement, so the known error doesn't cover it."]}, "run_times": {"this_property": ["r²SCAN single point with electric field gradients (10 atoms, 2,250 k-points): 86 s on 4 vCPUs (Intel Xeon).", "r²SCAN single point with electric field gradients on a coarser k-mesh as a check (10 atoms, 968 k-points): 83 s on 4 vCPUs (Intel Xeon).", "r²SCAN single point (10 atoms, 486 k-points): 45 s on 4 vCPUs (AMD EPYC).", "Together these used 14 vCPU-minutes."]}}